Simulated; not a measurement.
{"formula": "CaPuO2(SeO3)2", "space_group": "P-1", "property": "band gap", "method": {"name": "HSE06, without phonons or spin–orbit coupling", "program": "dft", "known_error": "We have no test on such magnets, and in our tests on four magnetic dioxides of actinides HSE06 missed the measured gap by 0.3 eV on average."}, "notes": ["The least direct gap is taken within one spin.", "HSE06's band edges were sought on its k-mesh, at points where the ground state's bands lie at or near their edges, and where its own levels pointed to a narrower gap. So a place that symmetry doesn't fix is usually taken from those bands, and is only rough.", "Spin–orbit coupling, which is left out, splits a partly filled f shell, and may change this gap markedly.", "Coordinates of k are in the reciprocal axes of the conventional cell.", "The remaining notes are on the crystal's structure and ground state.", "A partly filled 5f shell has several states in r²SCAN, and a calculation can end in one that is up to 0.1 eV per atom above the lowest, with another gap and another ranking of the magnetic orders.", "r²SCAN puts the filled 5f levels of plutonium too high and the empty ones too low, so the real gap may be much wider than r²SCAN's, as it was by 1.5 to 2 eV in our tests of three dioxides.", "r²SCAN can choose the wrong magnetic order, or give one to a crystal that really has none."], "caution": "The crystal's structure or ground state is in some doubt; see the notes after the results.", "structure": {"cell": {"a": 5.623, "b": 6.638, "c": 11.047, "alpha": 104.3, "beta": 94.16, "gamma": 110.17}, "sites": [["Ca", "2i", 0.1668, 0.2531, 0.444], ["Pu", "2i", 0.3367, 0.7406, 0.8299], ["Se", "2i", 0.1903, 0.1904, 0.8738], ["Se", "2i", 0.2339, 0.7041, 0.3533], ["O", "2i", 0.0579, 0.5108, 0.6447], ["O", "2i", 0.0679, 0.6546, 0.902], ["O", "2i", 0.1592, 0.9736, 0.7448], ["O", "2i", 0.187, 0.911, 0.459], ["O", "2i", 0.389, 0.4147, 0.836], ["O", "2i", 0.3961, 0.1759, 0.2472], ["O", "2i", 0.3989, 0.1296, 0.967], ["O", "2i", 0.4248, 0.6201, 0.4353]], "relaxed_in": "r²SCAN", "starting_structure": "a guess, made by putting other elements into another crystal's structure, and relaxing or resizing it with learned potentials"}, "values": {"band_gap_eV": 2.5, "gap_type": "indirect", "valence_top_at": "zone-boundary point k = (0, 0.5, −0.5)", "conduction_bottom_at": "zone-boundary point k = (0.5, 0, −0.5)", "least_direct_gap_eV": 2.57, "least_direct_gap_at": "near k = (0.12, 0.21, −0.34)", "band_gap_with_spin_orbit_eV": null}, "ground_state": {"method": "r²SCAN", "program": "dft", "energy_above_hull_meV_per_atom": 12, "band_gap_eV": 1.32, "band_gap_with_spin_orbit_eV": 1.33, "magnetic_order": "ferromagnetic", "kind_of_order_is_decided_in_this_method": false}, "notes_on_the_results": {"notes": ["Both edges belong to the majority spin.", "HSE06 with spin–orbit coupling isn't set up here for magnets. The change that the coupling makes in r²SCAN would leave a gap of 2.50 eV, but what it does to this partly filled shell there needn't hold in HSE06.", "The remaining notes are on the crystal's structure and ground state.", "The ground state's moments on plutonium are the spins alone, without the orbital moments that spin–orbit coupling brings. The real moments on plutonium, and their order, may be quite different, or they may vanish.", "The magnetic order is undecided, since the lowest states are too close to rank with confidence."]}, "run_times": {"this_property": ["HSE06 single point with band energies, 2 runs (24 atoms, 24 k-points, bands at 5 k-points, spin-polarised): 16 to 19 min each on 16 vCPUs (Intel Xeon).", "PBEsol+U single point, 2 runs (24 atoms, 8 k-points, spin-polarised): 41 to 58 s each on 4 vCPUs (Intel Xeon).", "PBEsol+U search for the lowest filling of the orbitals (24 atoms, 8 k-points, spin-polarised, light settings): 2.1 min on 4 vCPUs (Intel Xeon).", "Together these used 9.7 vCPU-hours."]}}